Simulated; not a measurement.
{"formula": "InTeSe3", "space_group": "P2_1/m", "property": "orbital make-up of the electronic states", "method": {"name": "r²SCAN+rVV10, with Löwdin's projections of the states", "program": "our DFT code", "known_error": "In our tests on 61 crystals, our DFT code and VASP agreed within 0.05 eV on a centre and 1 point on a share nine times in ten, but another choice of orbitals often changes a share by 10 to 60% of itself, and typically moves a centre by 0.1 eV, or by 0.3 for an early metal's d and 0.7 for a metal's p."}, "notes": ["Our DFT code projects the states on free atoms' orbitals, made orthogonal by Löwdin's method, and our own script averages over energy, so counts and shares are approximate.", "A shell's centre is the mean energy of the middle 80% of its filled states, over all its element's atoms, and its marks are the means around their 10% and 90% points. Its count includes its share of the bonds, so a formally empty shell has one too.", "Energies are from the Fermi level, and states are counted down to −17 eV. A shell may have gaps between its marks, so its centre is a mean and needn't be a level. Weight in a distant band can pull a mark far out, and the centre too.", "Densities of states are of both spins, and are converged to about 5%, except beside narrow peaks and in dips. Those at the Fermi level are averaged over about 0.1 eV, so beside a steep edge they take in its tail.", "The rest of the states lies in shells that aren't named, such as most elements' outer s, or in no orbital, as between the atoms.", "These states are calculated without spin–orbit coupling, which would split In 5p, Se 4p and Te 5p."], "caution": "The crystal's structure or ground state is in some doubt; see the notes after the results.", "values": {"filled_shells": {"In 5s": {"electrons_per_atom": 1.0, "centre_eV": -5.9, "lower_mark_eV": -11.9, "upper_mark_eV": -3.5}, "In 5p": {"electrons_per_atom": 1.6, "centre_eV": null, "lower_mark_eV": null, "upper_mark_eV": -1.6}, "Te 5s": {"electrons_per_atom": 2.0, "centre_eV": -11.38, "lower_mark_eV": -14.7, "upper_mark_eV": -4.7}, "Te 5p": {"electrons_per_atom": 3.5, "centre_eV": -3.86, "lower_mark_eV": null, "upper_mark_eV": -0.9}, "Se 4p": {"electrons_per_atom": 4.4, "centre_eV": -2.63, "lower_mark_eV": -5.5, "upper_mark_eV": -0.8}}, "states_at_the_fermi_level_per_eV_per_atom": 0.1, "mean_states_per_eV_per_atom_in_ranges_from_the_fermi_level": {"−1.5 to 0 eV": 0.67, "−0.3 to 0 eV": 0.14, "0 to 0.3 eV": 0.094, "0 to 1.5 eV": 0.26}, "shares_at_the_fermi_level_percent": {"Se 4p": 47, "Te 5p": 47, "In 5p": 2, "the rest": 3}, "states_at_the_fermi_level_per_eV_per_atom_of_its_element": {"In 5s": 0.001, "In 5p": 0.01, "Te 5s": 0.001, "Te 5p": 0.24, "Se 4p": 0.082}}, "structure": {"cell": {"a": 6.946, "b": 3.886, "c": 10.322, "beta": 91.99}, "sites": [["In", "2e", 0.2238, 0.25, 0.0189], ["Te", "2e", 0.3396, 0.25, 0.6468], ["Se", "2e", -0.0729, 0.25, 0.8403], ["Se", "2e", 0.5812, 0.25, 0.142], ["Se", "2e", 0.7506, 0.25, 0.5204]], "relaxed_in": "r²SCAN+rVV10", "starting_structure": "a calculated one from the Alexandria database"}, "ground_state": {"method": "r²SCAN+rVV10", "program": "our DFT code", "energy_above_hull_meV_per_atom": 63, "magnetic_order": "none"}, "notes_on_the_results": {"notes": ["Part of In 5p lies far down, among the s bands, which pull its lower mark down to −13.3 eV, and can pull its centre too, which comes out at −5.88 eV, so neither is given as a value.", "Part of Te 5p lies far down, among the s bands, which pull its lower mark down to −8.5 eV, so that isn't given as a value.", "Within 1.5 eV of the Fermi level the density of states, per eV and atom and averaged over about 0.1 eV, is highest (0.99) at −0.95 eV. Within 1.5 eV of the Fermi level it is lowest (0.085) at +0.15 eV.", "The remaining notes are on the crystal's structure and ground state.", "The crystal's relaxation moved far from the starting structure."]}, "run_times": {"this_property": ["Our DFT code, r²SCAN+rVV10 single point with density of states (10 atoms, 180 k-points, 1,190-point k-mesh for the density of states): 41 s on 16 vCPUs (AMD EPYC)."]}}